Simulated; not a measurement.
{"formula": "HfZr2Fe2Pd2As4", "space_group": "Pm", "property": "Bader charges", "method": {"name": "r²SCAN, with Bader's analysis of the density", "program": "our DFT code", "known_error": "In our tests on over 100 crystals, our DFT code's and VASP's mean charges of an element differed by 0.01 e in the median, and by about 0.3 e at most, in perchlorates, where our DFT code's match a calculation with all the electrons."}, "notes": ["Sites are numbered by element in the order of the structure's list, and are given only where an element's atoms differ by 0.05 e or more.", "A Bader charge is not an oxidation state: in a salt it's usually smaller, and in an alloy it also counts how the atoms share the space.", "Our own script averages the atoms' charges, and gives any maximum of the density on a bond between two like atoms of a non-metal or metalloid to those atoms.", "Electrons between the atoms, as in an electride, count as an atom's unless the density has a maximum there.", "The values leave out spin–orbit coupling.", "The remaining notes are on the crystal's structure and ground state.", "r²SCAN puts the magnetic metals Cr, Fe and Co too low in energy beside many of their compounds, so one that has been made can seem unstable, most of all where that element is among its competing phases.", "r²SCAN can give a metal moments that are too large, or that the real one lacks, and can choose the wrong order."], "structure": {"cell": {"a": 6.608, "b": 3.839, "c": 7.592, "beta": 88.56}, "sites": [["Hf", "1a", 0, 0, 0], ["Zr", "1b", 0.0873, 0.5, 0.6356], ["Zr", "1b", 0.5822, 0.5, 0.4963], ["Fe", "1a", 0.9293, 0, 0.3616], ["Fe", "1b", 0.1478, 0.5, 0.2767], ["Pd", "1a", 0.3841, 0, 0.7576], ["Pd", "1b", 0.6855, 0.5, 0.8805], ["As", "1a", 0.3046, 0, 0.4181], ["As", "1a", 0.7955, 0, 0.6749], ["As", "1b", 0.2919, 0.5, 0.9694], ["As", "1b", 0.7804, 0.5, 0.194]], "relaxed_in": "r²SCAN", "starting_structure": "a calculated one from the Open Quantum Materials Database"}, "values": {"mean_charges_e": {"Hf": 1.7, "Zr": 1.6, "Fe": 0.12, "Pd": -0.51, "As": -1.03}, "charges_of_unlike_sites_e": {"Fe1": 0.07, "Fe2": 0.17, "Pd1": -0.59, "Pd2": -0.43, "As1": -1.07, "As2": -1.22, "As3": -0.9, "As4": -0.93}, "mean_basin_volumes_Å3": {"Hf": 13.9, "Zr": 14.0, "Fe": 12.8, "Pd": 18.7, "As": 21.9}}, "ground_state": {"method": "r²SCAN", "program": "our DFT code", "energy_above_hull_meV_per_atom": 53, "magnetic_order": "ferromagnetic"}, "run_times": {"this_property": ["Our DFT code, r²SCAN single point with Bader charges (11 atoms, 480 k-points, spin-polarised): 2.7 min on 16 vCPUs (AMD EPYC)."]}}